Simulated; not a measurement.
{"formula": "Ta2AlC", "space_group": "R3m", "property": "Bader charges", "method": {"name": "r²SCAN, with Bader's analysis of the density", "program": "our DFT code", "known_error": "In our tests on over 100 crystals, our DFT code's and VASP's mean charges of an element differed by 0.01 e in the median, and by about 0.3 e at most, in perchlorates, where our DFT code's match a calculation with all the electrons."}, "notes": ["A Bader charge is not an oxidation state: in a salt it's usually smaller, and in an alloy it also counts how the atoms share the space.", "Our own script averages the atoms' charges, and gives any maximum of the density on a bond between two like atoms of a non-metal or metalloid to those atoms.", "Electrons between the atoms, as in an electride, count as an atom's unless the density has a maximum there.", "The values leave out spin–orbit coupling."], "caution": "The crystal's structure or ground state is in some doubt; see the notes after the results.", "values": {"mean_charges_e": {"Ta": 1.03, "Al": -0.11, "C": -1.95}, "mean_basin_volumes_Å3": {"Ta": 15.0, "Al": 16.4, "C": 10.6}}, "structure": {"cell": {"a": 3.068, "c": 21.017}, "sites": [["Ta", "3a", 0, 0, 0], ["Ta", "3a", 0, 0, 0.2131], ["Al", "3a", 0, 0, 0.4389], ["C", "3a", 0, 0, 0.6069]], "relaxed_in": "r²SCAN", "starting_structure": "a calculated one from the Alexandria database"}, "ground_state": {"method": "r²SCAN", "program": "our DFT code", "energy_above_hull_meV_per_atom": 17, "magnetic_order": "none"}, "notes_on_the_results": {"notes": ["The remaining notes are on the crystal's structure and ground state.", "Another structure of this formula, one from the Materials Project in space group P6_3/mmc, lies 12 meV per atom below the crystal."]}, "run_times": {"this_property": ["Our DFT code, r²SCAN single point with Bader charges (4 atoms, 4,624 k-points): 35 s on 4 vCPUs (AMD EPYC)."]}}